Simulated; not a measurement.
{"formula": "AgFeF4", "space_group": "Pmna", "property": "altermagnetism and spin splitting", "method": {"name": "r²SCAN+U (U = 2.5 eV on Fe)", "program": "dft", "known_error": "Its classing of a given order agreed with a second analysis for all 137 antiferromagnets in our tests, and r²SCAN overstated the largest splitting by 40% in the one metal that we set against photoemission (Yang et al., arXiv:2405.12575)."}, "notes": ["These values belong to the calculated collinear order, which may well not be the real one, and another order would have others.", "In the calculated order, spins are opposed in all of the Fe–Fe pairs at 3.73 Å and in none at 5.17 Å. The real crystal's pattern can be another.", "The remaining notes are on the crystal's structure and ground state.", "In our tests on five chlorides and bromides, the gap in r²SCAN with a U was up to 1.5 eV too narrow. We have tested no fluoride, whose gap may be several eV too narrow.", "r²SCAN+U can choose the wrong magnetic order, or give one to a crystal that really has none."], "caution": "Some of these results are doubtful; see the notes after them.", "values": {"is_altermagnet": true, "largest_spin_moment_within_a_sphere_μB": 4.02, "wave_type": "d", "mean_splitting_in_the_top_1_eV_of_filled_states_eV": 0.035, "mean_splitting_in_the_bottom_1_eV_of_empty_states_eV": 0.009, "largest_splitting_in_those_filled_states_eV": 0.173, "is_clearly_below_other_sorts_of_order": false, "best_other_order_less_best_altermagnet_meV_per_magnetic_atom": 0.2}, "structure": {"cell": {"a": 5.394, "b": 5.821, "c": 5.167}, "sites": [["Ag", "2a", 0, 0, 0], ["Fe", "2c", 0.5, 0.5, 0], ["F", "4g", 0.25, 0.3941, 0.25], ["F", "4h", 0, 0.2029, 0.6435]], "relaxed_in": "r²SCAN+U (U = 2.5 eV on Fe)", "starting_structure": "a calculated one from the Open Quantum Materials Database"}, "ground_state": {"method": "r²SCAN+U", "program": "dft", "energy_above_hull_meV_per_atom": 28, "magnetic_order": "antiferromagnetic"}, "notes_on_the_results": {"notes": ["It is an altermagnet, of d-wave type. No translation or inversion takes one spin's atoms to the other's, but a twofold rotation does. So the two spins' bands are split, with a sign that changes across two surfaces through Γ. Of the orders that were searched, the best that isn't an altermagnet lies within 0.5 meV per Fe of it, which is too close to rank. That compares the best order of each sort on the structure and k-points of the search's rougher runs, and so leaves out what each gains by relaxing. An order that alternates from cell to cell is no altermagnet. For each of the 7 distinct ways to double the cell, the one that is most like this order was also run, with no atom moved from this order's own relaxed structure. The lowest of those, which alternates across the (010) planes, lies within 0.5 meV per Fe of it, which is too close to rank. The energy that is given for the best other order counts the lowest of the doubled cells too.", "The splittings leave out spin–orbit coupling, and are between each band and the same band of the other spin at its k-point. A mean splitting is over a mesh of 1,009 k-points that is skewed to keep off the planes where symmetry allows no splitting. The largest splitting found in the top 1 eV of the filled states is 0.17 eV, between −0.33 and −0.16 eV from the valence top, at a point near k = (0.45, 0.26, 0.23). Bands are paired in order of energy, which understates a splitting where they cross. Here k is in the reciprocal axes of the conventional cell."]}, "run_times": {"this_property": ["r²SCAN+U single point with band energies (12 atoms, 240 k-points, bands at 504 k-points, spin-polarised): 25 s on 16 vCPUs (AMD EPYC).", "r²SCAN+U single point (12 atoms, 128 k-points, spin-polarised): 30 s on 4 vCPUs (AMD EPYC).", "r²SCAN+U single point, 7 runs (24 atoms, spin-polarised): from 13 s (64 k-points) to 17 s (4×4×4 k-mesh) on 16 vCPUs (AMD EPYC), summing to 1.7 min.", "Together these used 36 vCPU-minutes."]}}